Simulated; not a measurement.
{"formula": "Ba4Nb2WO12", "space_group": "R3m", "property": "effective masses", "method": {"name": "r²SCAN without spin–orbit coupling or phonons, as the bare bands' conductivity masses, averaged over each edge's carriers at 300 K", "program": "The DFT code and BoltzTraP2 26.3.1", "known_error": "We have no test on bands as narrow as its holes', whose masses depend strongly on the functional, and whose real carriers often hop as small polarons, while in our tests the electrons' masses of 12 semiconductors were 8% off HSE06's."}, "notes": ["A carrier's mass is the harmonic mean over directions.", "The distance to the next band is the least at one k-point, among the states within 0.1 eV of the edge.", "Spin–orbit coupling on its heavy atoms can change the masses markedly.", "The remaining notes are on the crystal's structure and ground state.", "In a wide-gap oxide of Ti, V, Nb, Ta, Mo or W, the gap in r²SCAN is typically 0 to 15% below the measured edge of absorption, by our tests."], "values": {"electron_mass_mₑ": 1.4, "electron_masses_by_direction_mₑ": {"in the ab plane": 1.0, "along c": 4.3}, "electron_density_of_states_mass_mₑ": 1.4, "effective_density_of_conduction_states_at_300_K_per_cm3": 3.9e+19, "conduction_bottom_at": "Γ", "distance_to_the_next_conduction_band_eV": 0.08, "hole_mass_mₑ": 5.3, "hole_masses_by_direction_mₑ": {"in the ab plane": 4.1, "along c": 12}, "hole_density_of_states_mass_mₑ": 12, "effective_density_of_valence_states_at_300_K_per_cm3": 1e+21, "valence_top_at": "Γ", "distance_to_the_next_valence_band_eV": 0.0}, "structure": {"cell": {"a": 5.785, "c": 28.143}, "sites": [["Ba", "3a", 0, 0, 0], ["Ba", "3a", 0, 0, 0.1532], ["Ba", "3a", 0, 0, 0.4232], ["Ba", "3a", 0, 0, 0.5792], ["Nb", "3a", 0, 0, 0.2898], ["Nb", "3a", 0, 0, 0.7127], ["W", "3a", 0, 0, 0.8678], ["O", "9b", 0.1631, 0.8369, 0.3277], ["O", "9b", 0.1637, 0.8363, 0.7428], ["O", "9b", 0.1645, 0.8355, 0.9141], ["O", "9b", 0.1753, 0.8247, 0.503]], "relaxed_in": "r²SCAN", "starting_structure": "a calculated one from the Materials Project"}, "ground_state": {"method": "r²SCAN", "program": "dft", "energy_above_hull_meV_per_atom": 0, "magnetic_order": "none"}, "run_times": {"this_property": ["r²SCAN single point with band energies (19 atoms, 32 k-points, bands at 28 k-points): 19 s on 4 vCPUs (AMD EPYC).", "r²SCAN single point with band energies, 4 runs (19 atoms, 32 k-points): from 21 s (bands at 201 k-points) to 32 s (bands at 320 k-points) on 16 vCPUs (AMD EPYC), summing to 1.7 min.", "BoltzTraP2, band interpolation and Boltzmann transport (19 atoms, 9 bands, 367 irreducible k-points): 9 s on 4 vCPUs (AMD EPYC).", "Together these used 30 vCPU-minutes."]}}